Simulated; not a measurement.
{"formula": "Bi2SiO5", "space_group": "Cmc2_1", "property": "surface energy and band edges", "of": {"face": "(3 1 0)", "termination": "O, with O at 1.26 Å beneath it as cut"}, "method": {"name": "r²SCAN on a slab, with HSE06 for the band edges that are marked so", "program": "dft", "known_error": "In our tests on ten faces, ionisation energies were on average 0.4 eV off in HSE06 and 0.8 in r²SCAN, and up to 1.1 and 1.7 too low (MgO), and seven faces' affinities 0.3 and 0.4 eV off on average, and up to 0.9 and 1.2; the surface energy is untested."}, "notes": ["The band edges are the crystal's own, and leave out the face's states in the gap.", "The cut isn't flat, but goes round some atoms.", "The cut breaks 13.4 Bi–O (2.30 to 2.55 Å) bonds per nm², for the two new faces together.", "The slab is bare and stoichiometric. A learned potential (PET-OMat) chose its cut and starting positions, from which r²SCAN relaxed it, with its middle held. A reconstruction may have been missed.", "The remaining notes are on the crystal's structure and ground state.", "With spin–orbit coupling a gap in r²SCAN is usually too narrow, so it needn't be nearer the real one than the gap without."], "caution": "Some of these results are doubtful; see the notes after them.", "values": {"surface_energy_J_per_m2": 0.76, "ionisation_energy_eV": 6.78, "electron_affinity_eV": 3.47, "ionisation_energy_hse06_eV": 7.29, "electron_affinity_hse06_eV": 3.27, "gap_at_face_eV": 2.82, "filled_surface_states_above_valence_top_eV": 0.48, "tensile_surface_stress_averaged_over_directions_N_per_m": 0.1, "outer_atoms_move_out_from_slab_middle_A": {"O": -0.44}}, "structure": {"cell": {"a": 15.232, "b": 5.491, "c": 5.341}, "sites": [["Bi", "8b", 0.1654, 0.2186, 0], ["Si", "4a", 0, 0.3224, 0.4383], ["O", "4a", 0, 0.4777, 0.7037], ["O", "8b", 0.0909, 0.1742, 0.418], ["O", "8b", 0.2512, 0.4865, 0.2249]], "relaxed_in": "r²SCAN", "starting_structure": "a calculated one from the Materials Project", "slab": {"atoms": 80, "thickness_A": 18.6, "surface_cell": {"a": 5.34, "b": 11.22, "gamma": 90.0}}}, "ground_state": {"method": "r²SCAN", "program": "dft", "energy_above_hull_meV_per_atom": 11, "magnetic_order": "none"}, "notes_on_the_results": {"notes": ["Relaxing moves O atoms by up to 1.0 Å, so the values are of a face that has rearranged, and may no longer end as it was cut.", "The surface energy isn't converged with thickness: a thinner slab gives 0.68 J/m².", "The surface stress isn't converged with thickness: a thinner slab gives -0.3 N/m.", "The values leave out spin–orbit coupling, which takes the crystal's gap from 3.31 to 2.96 eV, and can move both band edges.", "The remaining notes are on the crystal's structure and ground state.", "Without spin–orbit coupling, a wide gap in r²SCAN of an oxide of Bi is typically within about 10% of the measured edge of absorption."]}, "run_times": {"this_property": ["The learned potential PET-OMat, first guess at the structure, which DFT may not use (16 atoms): 12 s on 4 vCPUs (AMD EPYC).", "The learned potential PET-OMat, screening and relaxations of candidate slabs, 3 runs (at most 128 atoms): from 1.7 min (1 face) to 8.9 min (14 faces) on 16 vCPUs, summing to 13 min.", "r²SCAN relaxation in a fixed cell, 6 runs (cell with vacuum): from 50 s (32 atoms, 9 k-points, 8 steps) to 7.9 min (80 atoms, 6 k-points, 13 steps) on 16 vCPUs, summing to 17 min.", "r²SCAN single point, 5 runs (cell with vacuum): from 15 s (48 atoms, 6 k-points) to 69 s (80 atoms, 8 k-points) on 16 vCPUs (AMD EPYC), summing to 2.5 min.", "r²SCAN single point, 7 runs: from 6 s (16 atoms, 4×4×4 k-mesh) to 51 s (32 atoms, 12 k-points, cell with vacuum) on 4 vCPUs (AMD EPYC), summing to 2.4 min.", "r²SCAN single point with band energies, 3 runs (cell with vacuum): from 85 s (48 atoms, 12 k-points, bands at 22 k-points) to 4.1 min (80 atoms, 8 k-points, bands at 18 k-points) on 16 vCPUs (AMD EPYC), summing to 7.1 min.", "r²SCAN single point with band energies, 2 runs (16 atoms, bands at 1 k-point): 7 s (24 k-points) and 9 s (36 k-points) on 4 vCPUs (AMD EPYC).", "HSE06 single point, 4 runs: from 29 s (16 atoms, 24 k-points) to 23 min (48 atoms, 6 k-points, cell with vacuum) on 16 vCPUs, summing to 30 min.", "Together these used 19 vCPU-hours.", "These runs were for 3 cuts of its faces together."]}}